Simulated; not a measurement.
{"formula": "Fe2Rh3Pt2", "space_group": "Cmmm", "property": "altermagnetism and spin splitting", "method": {"name": "r²SCAN", "program": "dft", "known_error": "Its classing of a given order agreed with a second analysis for all 137 antiferromagnets in our tests, so it is as sure as the calculated order and structure."}, "notes": ["The values leave out spin–orbit coupling.", "The remaining notes are on the crystal's structure and ground state.", "r²SCAN puts the magnetic metals Cr, Fe and Co too low in energy beside many of their compounds, so one that has been made can seem unstable, most of all where that element is among its competing phases.", "r²SCAN can give a metal moments that are too large, or that the real one lacks, and can choose the wrong order."], "values": {"is_altermagnet": false, "largest_spin_moment_within_a_sphere_μB": 3.28}, "structure": {"cell": {"a": 2.7, "b": 26.908, "c": 2.71}, "sites": [["Fe", "4i", 0, 0.1382, 0], ["Rh", "2a", 0, 0, 0], ["Rh", "4j", 0, 0.4299, 0.5], ["Pt", "4j", 0, 0.2945, 0.5]], "relaxed_in": "r²SCAN", "starting_structure": "a calculated one from the Alexandria database"}, "ground_state": {"method": "r²SCAN", "program": "dft", "energy_above_hull_meV_per_atom": 113, "magnetic_order": "antiferromagnetic"}, "notes_on_the_results": {"notes": ["In the calculated order, spins are parallel out to 6.05 Å, and opposed in all of the Fe–Fe pairs at 6.16 Å and in all at 6.73 Å. The real crystal's pattern can be another.", "It isn't an altermagnet, since an inversion takes one spin's atoms to the other's, which makes the two spins' bands the same at every k-point. None of the orders that were searched is one."]}}